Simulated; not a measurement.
{"formula": "Ti3RhC", "space_group": "Cmcm", "property": "orbital make-up of the electronic states", "method": {"name": "r²SCAN, with Löwdin's projections of the states", "program": "our DFT code", "known_error": "In our tests on 61 crystals, our DFT code and VASP agreed within 0.05 eV on a centre and 1 point on a share nine times in ten, but another choice of orbitals often changes a share by 10 to 60% of itself, and typically moves a centre by 0.1 eV, or by 0.3 for an early metal's d and 0.7 for a metal's p."}, "notes": ["Our DFT code projects the states on free atoms' orbitals, made orthogonal by Löwdin's method, and our own script averages over energy, so counts and shares are approximate.", "A shell's centre is the mean energy of the middle 80% of its filled states, over all its element's atoms, and its marks are the means around their 10% and 90% points. Its count includes its share of the bonds, so a formally empty shell has one too.", "Energies are from the Fermi level, and states are counted down to −12 eV, or −17 for Ti 3d and C 2p. A shell may have gaps between its marks, so its centre is a mean and needn't be a level. Weight in a distant band can pull a mark far out, and the centre too.", "Densities of states are of both spins, and are converged to about 5%, except beside narrow peaks and in dips. Those at the Fermi level are averaged over about 0.1 eV, so beside a steep edge they take in its tail.", "The rest of the states lies in shells that aren't named, such as most elements' outer s, or in no orbital, as between the atoms. Most metals' empty p shells aren't projected on, so their neighbours' counts and shares take in part of that weight."], "structure": {"cell": {"a": 3.026, "b": 11.123, "c": 8.192}, "sites": [["Ti", "4c", 0, 0.0499, 0.25], ["Ti", "8f", 0, 0.374, 0.0536], ["Rh", "4c", 0, 0.7449, 0.25], ["C", "4a", 0, 0, 0]], "relaxed_in": "r²SCAN", "starting_structure": "a calculated one from the Alexandria database"}, "values": {"filled_shells": {"Ti 3d": {"electrons_per_atom": 2.8, "centre_eV": -2.09, "lower_mark_eV": -5.1, "upper_mark_eV": -0.2}, "Rh 4d": {"electrons_per_atom": 8.3, "centre_eV": -3.06, "lower_mark_eV": -4.1, "upper_mark_eV": -1.9}, "C 2p": {"electrons_per_atom": 3.4, "centre_eV": -3.49, "lower_mark_eV": -5.0, "upper_mark_eV": -1.9}}, "states_at_the_fermi_level_per_eV_per_atom": 1.01, "mean_states_per_eV_per_atom_in_ranges_from_the_fermi_level": {"−1.5 to 0 eV": 0.71, "−0.3 to 0 eV": 0.89, "0 to 0.3 eV": 0.69, "0 to 1.5 eV": 0.82}, "shares_at_the_fermi_level_percent": {"Ti 3d": 77, "Rh 4d": 7, "C 2p": 2, "the rest": 14}, "states_at_the_fermi_level_per_eV_per_atom_of_its_element": {"Ti 3d": 1.3, "Rh 4d": 0.37, "C 2p": 0.11}}, "ground_state": {"method": "r²SCAN", "program": "our DFT code", "energy_above_hull_meV_per_atom": 58, "magnetic_order": "none"}, "notes_on_the_results": {"notes": ["Within 1.5 eV of the Fermi level the density of states, per eV and atom and averaged over about 0.1 eV, is highest (1.16) at +1.20 eV. Within 1.5 eV of the Fermi level it is lowest (0.26) at the lower end of that range."]}, "run_times": {"this_property": ["Our DFT code, r²SCAN single point with density of states (10 atoms, 720 k-points, 3,872-point k-mesh for the density of states): 39 s on 16 vCPUs (AMD EPYC)."]}}